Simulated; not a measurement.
{"formula": "Y5O4(SeO3)2Br3", "space_group": "C2/m", "property": "refractive index and optical absorption", "method": {"name": "r²SCAN by independent particles, moved to HSE06's gap, without excitons, local fields, phonons or spin–orbit coupling", "program": "dft", "known_error": "In our tests on 54 crystals with direct gaps over 1.2 eV, it missed the refractive index measured below the gap by 3% on average, while Abbe numbers were about a quarter too high, and absorption near the edge was often only half the measured."}, "notes": ["Coordinates of k are in the reciprocal axes of the conventional cell.", "The remaining notes are on the crystal's structure and ground state.", "The gap in r²SCAN is typically 20 to 30% too narrow, by our tests."], "caution": "Some of these results are doubtful; see the notes after them.", "structure": {"cell": {"a": 12.211, "b": 5.462, "c": 10.062, "beta": 88.6}, "sites": [["Y", "2a", 0, 0, 0], ["Y", "4i", 0.29, 0, 0.9009], ["Y", "4i", 0.3953, 0, 0.2268], ["Se", "4i", 0.0855, 0, 0.3052], ["Br", "2d", 0, 0.5, 0.5], ["Br", "4i", 0.1785, 0, 0.6401], ["O", "4i", 0.2181, 0, 0.2642], ["O", "8j", 0.0492, 0.2377, 0.1986], ["O", "8j", 0.1454, 0.253, 0.9426]], "relaxed_in": "r²SCAN", "starting_structure": "a guess, made by putting other elements into another crystal's structure, and relaxing or resizing it with learned potentials"}, "values": {"refractive_index_at_long_wavelengths": 1.96, "electronic_permittivity": 3.83, "refractive_index_at_589_nm": 2.0, "refractive_index_at_589_nm_by_polarisation": {"at 29° from c": 1.94, "along b": 2.01, "at 27° from a": 2.04}, "birefringence_at_long_wavelengths": 0.091, "birefringence_at_589_nm": 0.098, "abbe_number": 34, "onset_of_direct_absorption_at_1_per_μm_eV": 5.01, "onset_above_band_gap_eV": 0.02, "onset_of_direct_absorption_at_10_per_μm_eV": 5.16, "direct_absorption_at_589_nm_per_μm": 0, "efficiency_of_an_ideal_solar_cell_0.5_μm_thick_by_direct_absorption_percent": 0.0}, "ground_state": {"method": "r²SCAN", "program": "dft", "energy_above_hull_meV_per_atom": 0, "magnetic_order": "none"}, "notes_on_the_results": {"notes": ["Every transition is moved up by 0.86 eV, which makes the least direct gap 5.01 eV, as in HSE06. The band gap in HSE06 is 4.99 eV, and without phonons nothing is absorbed between the two.", "The transition across r²SCAN's least direct gap, at the zone-boundary point k = (0.5, 0.5, 0.5), is weak: its Kane energy 2|p|²/m is 0.74 eV, as a mean over polarisations. The first transition at that point whose mean Kane energy is 1 eV or more lies 1.62 eV higher.", "Some polarisation reaches 1 per μm at 5.01 eV, and at 5.24 eV all of them do, a spread of 0.23 eV. The first polarisation lies along b and the last at 38° from c, 90° apart.", "Up to 12 eV, the mean ε₂, smoothed by 0.1 eV, has peaks of 1.3 at 5.3 eV, 5.5 at 9.5 eV and 4.6 at 11.3 eV.", "Spin–orbit coupling, which is left out, narrows the least direct gap by 0.06 eV, and may move the onsets by as much.", "The onsets share the error of HSE06's gap. In our tests on crystals other than halides to which it gave 4 to 6 eV, HSE06 missed 14 measured band gaps by 0.4 eV on average, nearly always too narrow, and 28 edges of absorption by as much, either way."]}, "run_times": {"this_property": ["HSE06 single point with band energies (20 atoms, 24 k-points, bands at 6 k-points): 19 s on 16 vCPUs (AMD EPYC).", "r²SCAN single point with independent-particle optics (20 atoms, 64 k-points, 177 bands, k·p interpolation between the k-points): 93 s on 4 vCPUs (AMD EPYC).", "r²SCAN single point with independent-particle optics (20 atoms, 64 k-points, 1 k-point for the optics, 63 empty bands): 24 s on 4 vCPUs (AMD EPYC).", "Together these used 13 vCPU-minutes."]}}